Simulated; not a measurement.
{"formula": "Mg0.5Ca0.5CN2", "space_group": "R-3m", "property": "random alloy", "of": {"alloy": "Mg1-xCaxCN2", "x": 0.5}, "method": {"name": "r²SCAN on a special quasirandom cell of 120 atoms, at 0 K and without the entropy of mixing; the gap is HSE06's without spin–orbit coupling, self-consistent on one k-point, plus what a dense mesh adds in the end members, and with degenerate band edges averaged", "program": "The DFT code, and icet 4.0 for the arrangement", "known_error": "In our tests on crystals other than halides to which it gave 4 to 6 eV, HSE06 missed 14 measured band gaps by 0.4 eV on average, nearly always too narrow, and 28 edges of absorption by as much, either way; in 15 alloys, mostly of tetrahedral semiconductors, its bowing was 0.2 eV off on average."}, "notes": ["A point with no name holds a band edge of an end member, and in the alloy may lie on a valley's slope.", "The distances are means over each shared site's 6 nearest atoms.", "The formation energy is relative to fcc Ca, hcp Mg, graphite and N₂ molecules.", "Our list of phases has no other structure of this formula, so none was compared.", "Coordinates of k are in the reciprocal axes of the conventional cell."], "values": {"band_gap_eV": 5.01, "band_gap_with_spin_orbit_eV": 5.01, "gap_type": "indirect", "valence_top_at": "zone-boundary point k = (0, 0, 1.5)", "conduction_bottom_at": "Γ", "least_direct_gap_at_the_points_calculated_eV": 5.74, "gaps_to_the_conduction_edge_at_other_points_eV": {"zone-boundary point k = (0.5, 0, 0.5)": 5.2, "near k = (0.46, 0, 0.84)": 5.31}, "bowing_at_this_x_eV": 0.69, "end_members_gaps_in_this_structure_eV": {"MgCN2": 5.08, "CaCN2": 4.82}, "mixing_energy_meV_per_atom": 21.0, "interaction_parameter_eV_per_shared_site": 0.335, "formation_energy_eV_per_atom": -0.868, "density_g_per_cm3": 2.39, "volume_Å3_per_atom": 12.56, "volume_above_vegards_law_percent": -0.3, "mean_nearest_neighbour_distances_Å": {"Mg–N": 2.24, "Ca–N": 2.43}}, "structure": {"cell": {"a": 3.472, "c": 14.432}, "sites": [[{"Mg": 0.5, "Ca": 0.5}, "3a", 0, 0, 0], ["C", "3b", 0, 0, 0.5], ["N", "6c", 0, 0, 0.4155]], "relaxed_in": "r²SCAN", "starting_structure": "one between the relaxed MgCN2 and CaCN2, both begun in the structure of MgCN2, which is a calculated one from the Materials Project"}, "ground_state": {"method": "r²SCAN", "program": "dft", "energy_above_hull_meV_per_atom": 21}, "notes_on_the_results": {"notes": ["The bowing is of the gap from zone-boundary point k = (0, 0, 1.5) to Γ, which is 5.54 eV in MgCN2 and 4.82 in CaCN2.", "The structure is the supercell's average, in MgCN2's symmetry, and the atoms lie up to 0.26 Å from its sites. A learned potential took the relaxation's first steps, and DFT finished it."]}, "run_times": {"this_property": ["r²SCAN single point, 6 runs (4 atoms): from 4 s (864 k-points) to 9 s (700 k-points) on 4 vCPUs, summing to 37 s.", "r²SCAN relaxation, 2 runs (4 atoms, 196 k-points, 6 steps): 4 to 6 s each on 4 vCPUs.", "r²SCAN relaxation (120 atoms, 2×2×2 k-mesh, 4 steps): 56 s on 16 vCPUs (AMD EPYC).", "r²SCAN single point with band energies, 7 runs (4 atoms): from 3 s (196 k-points, bands at 150 k-points) to 10 s (196 k-points, bands at 152 k-points) on 4 vCPUs, summing to 40 s.", "r²SCAN single point with band energies (120 atoms, 1 k-point, bands at 8 k-points): 42 s on 16 vCPUs (AMD EPYC).", "The learned potential PET-MAD, first guess at the structure, which DFT may not use (4 atoms): 12 s on 4 vCPUs (AMD EPYC).", "The learned potential PET-MAD, relaxations of the shaken end members, with the choice of their supercell (120 atoms): 71 s on 4 vCPUs (AMD EPYC).", "HSE06 single point with band energies, 4 runs (4 atoms, bands at 5 k-points): from 5 s (108 k-points) to 9 s (30 k-points) on 16 vCPUs (AMD EPYC), summing to 26 s.", "icet and the learned potential PET-MAD, search for a special quasirandom structure, and its relaxation to start DFT from (120 atoms): 46 s on 4 vCPUs (AMD EPYC).", "r²SCAN+SOC single point with band energies, 2 runs (4 atoms, 30 k-points, bands at 5 k-points): 8 s each on 4 vCPUs (AMD EPYC).", "HSE06 single point with unfolded bands (120 atoms, 1 k-point, bands at 4 k-points): 19 min on 16 vCPUs (AMD EPYC).", "Together these used 5.8 vCPU-hours.", "Its runs, timed or not, include those on its pure end members."]}}